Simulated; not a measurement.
{"formula": "InSbSeS2", "space_group": "P2_1/m", "property": "refractive index and optical absorption", "method": {"name": "r²SCAN+rVV10 by independent particles, moved to HSE06's gap, without excitons, local fields, phonons or spin–orbit coupling", "program": "dft", "known_error": "In our tests on 54 crystals with direct gaps over 1.2 eV, it missed the refractive index measured below the gap by 3% on average, while Abbe numbers were about a quarter too high, and absorption near the edge was often only half the measured."}, "notes": ["Local fields would lower the index and the absorption most for light polarised perpendicular to its layers. In our tests on four layered semiconductors, that index less the one within the layers was 0.2 to 0.6 too high, so a large birefringence may be half the real one, and a small one many times too small or of the wrong sign. If p, d or f levels of Sb form a band edge, spin–orbit coupling mixes them, which can shrink the spread between polarisations.", "The onsets share the error of HSE06's gap. In our tests on 150 semiconductors to which it gave 1 to 4 eV, HSE06 missed the measured gap by 0.3 eV on average, and was up to about 1 eV too narrow in ionic ones.", "Coordinates of k are in the reciprocal axes of the conventional cell.", "The remaining notes are on the crystal's structure and ground state.", "The gap in r²SCAN+rVV10 is typically 20 to 30% too narrow, by our tests."], "values": {"refractive_index_at_long_wavelengths": 3.14, "electronic_permittivity": 9.88, "refractive_index_at_589_nm": 4.11, "refractive_index_at_589_nm_by_polarisation": {"nearly perpendicular to the ab plane": 3.61, "at 4° from a": 3.82, "along b": 4.88}, "birefringence_at_long_wavelengths": 0.363, "birefringence_at_589_nm": 1.269, "abbe_number": null, "onset_of_direct_absorption_at_1_per_μm_eV": 1.91, "onset_above_band_gap_eV": 0.19, "onset_of_direct_absorption_at_10_per_μm_eV": 2.05, "direct_absorption_at_589_nm_per_μm": 15, "efficiency_of_an_ideal_solar_cell_0.5_μm_thick_by_direct_absorption_percent": 21.6}, "structure": {"cell": {"a": 6.314, "b": 5.334, "c": 7.893, "beta": 99.1}, "sites": [["In", "2e", 0.1233, 0.25, 0.3747], ["Sb", "2e", 0.2368, 0.25, 0.9385], ["Se", "2e", 0.4739, 0.25, 0.2506], ["S", "2e", 0.8897, 0.25, 0.0651], ["S", "2e", 0.9236, 0.25, 0.6166]], "relaxed_in": "r²SCAN+rVV10", "starting_structure": "a calculated one from the Alexandria database"}, "ground_state": {"method": "r²SCAN+rVV10", "program": "dft", "energy_above_hull_meV_per_atom": 123, "magnetic_order": "none"}, "notes_on_the_results": {"notes": ["Every transition is moved up by 0.38 eV, which makes the least direct gap 1.91 eV, as in HSE06. The band gap in HSE06 is 1.72 eV, and without phonons nothing is absorbed between the two.", "The transition across r²SCAN+rVV10's least direct gap, at a point near k = (0.41, 0.41, 0.05), is allowed: its Kane energy 2|p|²/m is 1.24 eV, as a mean over polarisations.", "Some polarisation reaches 1 per μm at 1.91 eV, and at 2.04 eV all of them do, a spread of 0.13 eV. The first polarisation lies along b and the last at 10° from c, 90° apart.", "Up to 9 eV, the mean ε₂, smoothed by 0.1 eV, has a peak of 15 at 3.8 eV.", "Light of 589 nm lies above the direct gap, so the index there is the real part of a complex one, which we haven't tested and which can change fast with the wavelength. The mean index doesn't rise from 656 nm to 486, where it is 3.92 and 3.73, so it has no Abbe number.", "The mean indices, the absorption, its onsets and the efficiency are from n and k averaged over the three principal polarisations, whose permittivities are the eigenvalues of the complex tensor. The electronic permittivity is the mean of those eigenvalues in the static limit, and so needn't be the mean index squared. At 589 nm the three polarisations have indices of 3.62, 3.81 and 4.88, and coefficients 4πk/λ of 2.2, 6.9 and 36 per μm. The onsets that are given for single polarisations are for linear ones, which needn't be these. Where the polarisations differ much, a real film or powder can be far from their mean, depending on its grains' size and orientation.", "Sunlight (AM1.5G) offers 21.9 mA/cm² above the band gap of 1.72 eV, of which a film 500 nm thick on a mirror, with no reflection at its front, absorbs 16.6 by direct transitions. With only the radiative loss of a perfect absorber with that gap, a film's efficiency would be 21.6%."]}, "run_times": {"this_property": ["HSE06 single point with band energies (10 atoms, 75 k-points, bands at 15 k-points): 34 s on 16 vCPUs (AMD EPYC).", "r²SCAN+rVV10 single point with independent-particle optics (10 atoms, 72 k-points, 36-point k-mesh for the optics, 104 bands, k·p interpolation between the k-points): 50 s on 4 vCPUs (AMD EPYC).", "r²SCAN+rVV10 single point with independent-particle optics (10 atoms, 72 k-points, 1 k-point for the optics, 19 empty bands): 29 s on 4 vCPUs (AMD EPYC).", "Together these used 14 vCPU-minutes."]}}